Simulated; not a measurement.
{"material": "amorphous SiO₂/largely crystalline HfO₂ with an oxide layer of 75% Nd and 25% Sm", "family": "dipole layers between amorphous silica and largely crystalline hafnia", "design": {"dopant": "Sm", "codopant": "Nd", "share": 75}, "added_cations_1e14_per_cm2": {"Nd": 5.44, "Sm": 1.81}, "method": "Learned potentials made this structure. NEP89 quenched the two films, and PET-MAD relaxed them, and then, with every mass set to 25 u, melted the middle of the stack at 5000 K, held it at 3200 K for 4.5 ps, cooled it to 1400 K in 9 ps and then to 100 K, and relaxed it. r²SCAN in our DFT code at 500 eV (PAW, Γ point, dipole correction) then relaxed it for up to 12 steps, towards 0.12 eV/Å. Atoms tagged 0 stayed where the potentials put them, and those tagged 2 moved as one body. The undoped stacks' and crystalline oxides' values were calculated beforehand in our DFT code, with the same PAW files. A threshold shift is the vacuum step of a blank, which is the same stack with a layer of HfO₂, less this stack's. The learned potential is poor for open 4f shells, so it melted La in place of Nd, and only the DFT relaxation tells the two apart. There Nd is trivalent, with its 4f electrons held in the core, so their levels are left out of the gap. The learned potential is poor for open 4f shells, so it melted Y in place of Sm, and only the DFT relaxation tells the two apart. There Sm is trivalent, with its 4f electrons held in the core, so their levels are left out of the gap.", "check_against_measurements": "This method missed its check: for six elements, differences between mean shifts were 0.32 V off, where 0.25 was allowed and predicting no change gives 0.44. That supports a large change's direction, and not its size. The other quantities are unchecked. No measured shift was compared for Nd. No measured shift was compared for Sm.", "limits": "There is no silicon channel, gate metal or fixed charge, and the layer was put at the interface by hand. The potentials have no explicit long-range electrostatics. PET-MAD's energies favour large dipoles more than r²SCAN's do, so it probably exaggerates differences between layers. The slab's free faces can set its gap. The melt's height is fixed by an assumed volume for each oxide, which the added thickness mostly repeats.", "note": "This is one small glass. Its step scatters from glass to glass by 0.6 to 1.2 V, depending on the layer, so only the mean of many is a prediction. A state's shares are as our DFT code divides it among the atoms, and another division would give other shares.", "caution": "Some of these results are doubtful; see the notes after them.", "zero_of_the_shifts": "The blank only adds HfO₂ to HfO₂, which should shift nothing, yet its vacuum step lies 0.26 ± 0.05 V from that of the stack with no layer, for an unknown cause. So the zero of these shifts is unsure by about that much, and those from the blank were mostly more negative than the measured ones.", "threshold_shift_of_all_cells_V": {"mean": -0.48, "standard_error": 0.07, "cells": 128, "mean_from_the_stack_with_no_layer": -0.215}, "r2SCAN": {"vacuum_step_hafnia_less_silica_eV": -0.321, "slab_gap_eV": 4.019, "highest_filled_state_shares": {"O": 0.95, "Si": 0.0, "Hf": 0.04, "Nd": 0.0, "Sm": 0.01}, "lowest_empty_state_shares": {"O": 0.59, "Si": 0.07, "Hf": 0.21, "Nd": 0.09, "Sm": 0.04}, "threshold_shift_V": -1.048, "largest_force_left_eV_per_angstrom": 0.097, "dopants": {"Nd": {"effective_coordination_number": 5.07, "oxygen_bond_angstrom": 2.377, "share_of_its_oxygens_on_Si": 0.4, "share_of_its_oxygens_on_Hf": 0.64}, "Sm": {"effective_coordination_number": 5.1, "oxygen_bond_angstrom": 2.318, "share_of_its_oxygens_on_Si": 0.55, "share_of_its_oxygens_on_Hf": 0.45}}, "Si_O_Si_bridges": 40, "oxygens_on_one_Si": 16, "O_O_bonds": 0}, "structure_from_the_learned_potentials": {"cell_angstrom": [10.5, 10.5, 29.0], "elements": "O O Si O O O O Si Si O O Si O O O Si O O Si Si Si O O Si O O O Si O O Si Si O O O O O Si Si O O O Si Si O O Si O O Si O O O O O O O O O Si O Si Si O O O O Si Si O O Si Hf O O O Hf Hf O O O Hf O Hf O Hf Hf O O Hf Hf O O O O Hf O O O O Hf Hf O Hf Hf O O O O O O O O O Hf Hf Hf Hf O O O O O Hf O O Hf O O O O Hf O O O Hf Hf O O O Hf O O O Nd O O O O O Nd O O O O O Nd Nd Nd O O Nd Sm Sm", "tags": "10001011101011000110110111110011001110110101000100010101111001010000100011221212111121222222212221121212211211221112122212211111111212221122122111111111111111111111", "positions_angstrom": [[9.046, 3.457, 9.493], [0.514, 7.755, 7.827], [7.578, 5.099, 5.866], [5.448, 2.96, 7.22], [9.234, 1.37, 11.048], [6.96, 9.418, 5.648], [8.812, 9.952, 12.76], [9.42, 4.696, 10.494], [3.382, 0.102, 9.284], [1.35, 4.02, 5.281], [0.891, 9.25, 12.123], [0.034, 3.964, 6.266], [0.858, 2.179, 9.662], [4.685, 8.457, 15.038], [3.249, 5.728, 5.512], [6.077, 6.374, 8.119], [7.47, 6.648, 5.292], [9.907, 6.058, 9.627], [9.795, 1.948, 9.625], [3.808, 7.034, 6.276], [5.255, 2.985, 10.873], [8.412, 5.455, 11.542], [5.039, 7.69, 5.447], [3.658, 9.672, 14.604], [9.38, 8.918, 15.918], [7.272, 10.192, 10.652], [1.825, 1.765, 13.584], [5.665, 5.83, 11.123], [6.71, 7.757, 7.552], [0.316, 5.029, 7.457], [6.232, 0.345, 9.564], [2.419, 9.367, 11.684], [4.504, 6.445, 7.65], [2.979, 3.756, 7.353], [6.16, 1.889, 10.079], [2.666, 0.226, 10.77], [0.727, 4.805, 14.072], [4.164, 3.02, 8.177], [2.006, 5.516, 13.402], [8.917, 3.664, 18.557], [4.05, 3.232, 5.029], [1.965, 6.071, 9.28], [5.555, 2.891, 5.614], [8.075, 0.545, 11.844], [9.461, 0.794, 8.46], [3.743, 1.508, 8.585], [9.966, 0.881, 6.93], [4.85, 9.984, 9.633], [0.534, 10.145, 6.618], [2.902, 4.169, 5.761], [2.411, 9.718, 8.357], [6.28, 6.319, 9.708], [6.595, 4.036, 5.101], [6.049, 4.285, 11.435], [0.008, 2.388, 6.654], [10.413, 1.377, 15.989], [5.983, 6.798, 12.377], [4.036, 5.944, 10.984], [2.788, 8.18, 10.639], [0.559, 6.25, 8.468], [9.084, 4.483, 5.7], [7.514, 2.154, 14.255], [1.488, 8.949, 7.271], [4.372, 3.69, 9.631], [8.576, 0.774, 6.12], [6.12, 1.372, 5.438], [6.996, 5.216, 7.401], [7.029, 0.372, 6.374], [2.61, 6.584, 10.671], [2.605, 8.134, 6.385], [6.599, 0.377, 7.999], [6.583, 7.89, 5.928], [10.397, 3.586, 19.865], [7.882, 9.011, 20.315], [6.479, 5.521, 23.963], [1.56, 0.273, 22.157], [7.111, 3.582, 19.539], [2.671, 9.02, 22.439], [2.998, 3.384, 16.239], [9.337, 3.771, 21.959], [1.694, 7.817, 18.685], [9.18, 7.005, 16.433], [2.974, 9.174, 20.346], [4.637, 6.904, 13.886], [4.037, 2.023, 23.927], [6.686, 4.86, 16.159], [0.084, 0.27, 23.544], [4.09, 0.274, 21.963], [9.285, 2.022, 23.918], [2.674, 2.023, 22.448], [7.921, 5.52, 22.435], [9.284, 5.526, 23.914], [6.48, 9.016, 23.964], [0.163, 5.474, 20.343], [1.228, 2.021, 23.971], [5.335, 0.267, 23.548], [4.087, 3.77, 21.964], [3.136, 1.162, 19.141], [9.241, 7.445, 18.513], [6.806, 3.768, 22.156], [7.241, 7.296, 19.247], [5.334, 7.268, 23.541], [2.243, 9.365, 15.365], [5.335, 3.769, 23.549], [7.923, 2.02, 22.441], [8.836, 3.055, 13.949], [5.427, 8.066, 19.296], [1.557, 3.771, 22.158], [8.106, 1.96, 20.382], [3.703, 6.328, 17.813], [9.334, 7.27, 21.952], [6.807, 0.269, 22.154], [7.354, 5.533, 20.217], [7.136, 1.504, 12.77], [8.965, 0.196, 16.727], [0.082, 3.771, 23.547], [3.558, 7.253, 19.594], [2.671, 5.522, 22.441], [1.226, 5.523, 23.965], [9.338, 0.274, 21.956], [7.246, 6.61, 17.259], [4.085, 7.268, 21.957], [6.48, 2.017, 23.967], [9.1, 0.175, 19.853], [3.013, 5.527, 20.334], [0.391, 1.591, 20.214], [1.54, 0.052, 19.547], [0.153, 9.285, 20.492], [9.482, 6.95, 13.599], [5.245, 5.639, 15.138], [1.638, 6.231, 11.941], [0.082, 7.27, 23.539], [7.748, 0.259, 18.294], [1.554, 7.271, 22.147], [4.037, 9.018, 23.914], [7.921, 9.019, 22.433], [9.328, 4.926, 13.38], [7.809, 0.975, 15.299], [6.805, 7.27, 22.146], [1.229, 9.017, 23.964], [0.155, 7.367, 19.923], [9.286, 9.021, 23.909], [4.035, 5.523, 23.919], [5.47, 2.472, 19.758], [0.432, 0.074, 14.148], [4.323, 2.345, 11.983], [10.448, 4.154, 11.628], [8.497, 5.286, 15.366], [1.298, 3.635, 18.485], [3.436, 9.26, 12.962], [3.61, 3.767, 18.579], [3.179, 4.46, 13.17], [6.114, 4.065, 17.84], [4.278, 0.597, 14.797], [2.639, 6.693, 14.327], [0.444, 6.195, 16.541], [9.313, 7.939, 11.741], [1.98, 2.719, 11.548], [0.711, 3.523, 16.269], [10.422, 10.478, 18.258], [6.339, 3.148, 14.848], [5.194, 0.239, 19.808], [2.272, 7.335, 16.554], [3.973, 2.655, 14.395]]}, "structure_after_r2SCAN": {"cell_angstrom": [10.5, 10.5, 29.0], "elements": "O O Si O O O O Si Si O O Si O O O Si O O Si Si Si O O Si O O O Si O O Si Si O O O O O Si Si O O O Si Si O O Si O O Si O O O O O O O O O Si O Si Si O O O O Si Si O O Si Hf O O O Hf Hf O O O Hf O Hf O Hf Hf O O Hf Hf O O O O Hf O O O O Hf Hf O Hf Hf O O O O O O O O O Hf Hf Hf Hf O O O O O Hf O O Hf O O O O Hf O O O Hf Hf O O O Hf O O O Nd O O O O O Nd O O O O O Nd Nd Nd O O Nd Sm Sm", "tags": "10001011101011000110110111110011001110110101000100010101111001010000100011221212111121222222212221121212211211221112122212211111111212221122122111111111111111111111", "positions_angstrom": [[9.062, 3.454, 9.48], [0.514, 7.755, 7.827], [7.578, 5.099, 5.866], [5.448, 2.96, 7.22], [9.252, 1.341, 11.028], [6.96, 9.418, 5.648], [8.854, 9.855, 12.67], [9.488, 4.665, 10.493], [3.378, 0.1, 9.288], [1.35, 4.02, 5.281], [0.928, 9.14, 12.18], [0.034, 3.964, 6.266], [0.873, 2.148, 9.573], [4.568, 8.378, 15.08], [3.249, 5.728, 5.512], [6.077, 6.374, 8.119], [7.47, 6.648, 5.292], [9.938, 6.062, 9.648], [9.81, 1.942, 9.612], [3.808, 7.034, 6.276], [5.257, 2.98, 10.834], [8.49, 5.426, 11.555], [5.039, 7.69, 5.447], [3.619, 9.647, 14.599], [9.396, 8.924, 15.734], [7.297, 10.147, 10.57], [1.86, 1.502, 13.457], [5.687, 5.84, 11.138], [6.71, 7.757, 7.552], [0.316, 5.029, 7.457], [6.234, 0.35, 9.557], [2.437, 9.329, 11.697], [4.504, 6.445, 7.65], [2.979, 3.756, 7.353], [6.19, 1.908, 10.035], [2.638, 0.184, 10.767], [0.677, 4.746, 14.045], [4.164, 3.02, 8.177], [1.914, 5.393, 13.237], [8.963, 3.517, 18.276], [4.05, 3.232, 5.029], [2.001, 6.076, 9.24], [5.555, 2.891, 5.614], [8.1, 0.455, 11.771], [9.461, 0.794, 8.46], [3.743, 1.508, 8.585], [9.966, 0.881, 6.93], [4.845, 9.995, 9.638], [0.534, 10.145, 6.618], [2.902, 4.169, 5.761], [2.411, 9.718, 8.357], [6.246, 6.286, 9.697], [6.595, 4.036, 5.101], [6.027, 4.283, 11.447], [0.008, 2.388, 6.654], [10.278, 1.405, 15.862], [6.108, 6.866, 12.303], [4.03, 6.025, 11.153], [2.78, 8.171, 10.611], [0.559, 6.25, 8.468], [9.084, 4.483, 5.7], [7.44, 2.05, 14.125], [1.488, 8.949, 7.271], [4.39, 3.73, 9.605], [8.576, 0.774, 6.12], [6.12, 1.372, 5.438], [6.996, 5.216, 7.401], [7.029, 0.372, 6.374], [2.59, 6.579, 10.662], [2.605, 8.134, 6.385], [6.599, 0.377, 7.999], [6.583, 7.89, 5.928], [10.351, 3.42, 19.71], [7.946, 8.806, 20.09], [6.512, 5.363, 23.728], [1.593, 0.115, 21.922], [7.121, 3.442, 19.249], [2.704, 8.862, 22.204], [2.87, 3.46, 16.129], [9.37, 3.613, 21.724], [1.716, 7.532, 18.555], [9.15, 6.942, 16.081], [3.018, 9.063, 20.087], [4.618, 7.022, 13.682], [4.07, 1.865, 23.692], [6.579, 4.86, 15.955], [0.118, 0.111, 23.309], [4.123, 0.115, 21.728], [9.319, 1.864, 23.684], [2.707, 1.864, 22.213], [7.954, 5.362, 22.2], [9.317, 5.367, 23.68], [6.514, 8.858, 23.729], [0.137, 5.324, 20.121], [1.261, 1.863, 23.736], [5.369, 0.109, 23.313], [4.121, 3.612, 21.729], [3.14, 1.083, 18.978], [9.211, 7.325, 18.231], [6.84, 3.61, 21.921], [7.235, 7.189, 18.959], [5.368, 7.11, 23.306], [2.158, 9.335, 15.245], [5.368, 3.611, 23.314], [7.956, 1.862, 22.206], [8.797, 2.878, 13.749], [5.444, 8.029, 19.083], [1.591, 3.613, 21.923], [8.19, 1.876, 20.145], [3.832, 6.168, 17.656], [9.368, 7.111, 21.717], [6.84, 0.111, 21.919], [7.351, 5.41, 19.92], [7.076, 1.346, 12.666], [8.883, 0.149, 16.59], [0.116, 3.612, 23.312], [3.596, 7.097, 19.418], [2.704, 5.364, 22.206], [1.26, 5.365, 23.73], [9.372, 0.116, 21.721], [7.19, 6.617, 16.916], [4.118, 7.11, 21.722], [6.513, 1.859, 23.732], [9.092, 0.025, 19.654], [3.084, 5.334, 20.112], [0.405, 1.453, 20.079], [1.532, -0.038, 19.379], [0.198, 9.135, 20.251], [9.368, 6.839, 13.81], [5.196, 5.592, 14.775], [1.498, 6.239, 11.843], [0.115, 7.112, 23.304], [7.671, 0.111, 18.162], [1.587, 7.113, 21.912], [4.07, 8.86, 23.679], [7.954, 8.861, 22.198], [9.296, 4.755, 13.377], [7.667, 0.888, 15.197], [6.838, 7.112, 21.911], [1.262, 8.859, 23.729], [0.078, 7.21, 19.688], [9.32, 8.863, 23.674], [4.069, 5.365, 23.684], [5.523, 2.306, 19.472], [0.386, 0.01, 14.147], [4.308, 2.264, 11.867], [10.522, 4.065, 11.584], [8.483, 5.0, 15.306], [1.318, 3.463, 18.415], [3.518, 9.194, 12.932], [3.612, 3.624, 18.439], [2.923, 4.233, 12.867], [6.059, 3.998, 17.604], [4.291, 0.533, 14.864], [2.674, 6.55, 14.081], [0.374, 6.089, 16.37], [9.439, 7.814, 11.888], [1.977, 2.527, 11.505], [0.563, 3.544, 16.308], [10.394, 10.415, 18.075], [6.311, 3.107, 14.666], [5.13, 0.062, 19.573], [2.322, 7.154, 16.385], [3.913, 2.636, 14.342]]}, "notes_on_the_results": {"known_limit": "Where our DFT code holds a lanthanide's 4f shell in the core, it uses pslibrary's PAW files with an added f projector. That projector was set by agreement with VASP, so a repeat in VASP isn't wholly independent. "}, "run_times": ["melt and quench of 2 cells with the learned potential PET-MAD, 64 runs (164 atoms): 2,916 to 4,838 s each on 4 vCPUs (AMD EPYC, Intel Xeon).", "r²SCAN relaxation in our DFT code, 128 runs (164 atoms): 154 to 1,115 s each on 16 vCPUs (AMD EPYC, Intel Xeon).", "HSE06 single point in our DFT code, 4 runs (164 atoms): 474 to 1,267 s each on 16 vCPUs (AMD EPYC, Intel Xeon)."]}